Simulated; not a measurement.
{"formula": "Cu2InAlSe2S2", "space_group": "C2", "property": "Seebeck coefficient against doping and temperature", "of": {"carriers": "holes"}, "method": {"name": "Boltzmann equation at a constant relaxation time, on HSE06's bands with spin–orbit coupling, as our own script fitted them to its levels and r²SCAN's", "program": "The DFT code and BoltzTraP2 26.3.1", "known_error": "In our tests on 16 doped crystals with gaps under 1 eV in r²SCAN, it missed 66 measured coefficients by 20 μV/K in the median, and nine in ten by under 70."}, "notes": ["BoltzTraP2 interpolated the bands from 512 k-points that symmetry leaves distinct, and misses further points near the edges by about 2 meV.", "Each mass is that of one parabolic band with as many holes and the same conductivity or Seebeck coefficient.", "The values without an axis are for grains of all orientations side by side. In so low a symmetry the axes are the conductivity's principal ones, which are found anew at each doping and temperature.", "While one sign of carrier conducts, the coefficient depends on how the relaxation time changes with energy, and not on its length. The second set of values has scattering in proportion to the density of states, which in doped crystals missed measurements by more, nearly always falling short, and sometimes had the wrong sign.", "Doping only moves the Fermi level in the static crystal's bands, which is crude at 10²¹ per cm³. Phonon drag and polarons are left out, and whether the crystal can be so doped or so heated isn't calculated.", "The remaining notes are on the crystal's structure and ground state.", "r²SCAN puts Cu's and Ag's filled d levels too high, so such a compound's gap is typically 0.6 to 1.1 eV too narrow, and can close."], "caution": "Some of these results are doubtful; see the notes after them.", "structure": {"cell": {"a": 7.822, "b": 11.091, "c": 5.544, "beta": 134.79}, "sites": [["Cu", "2a", 0, 0, 0], ["Cu", "2b", 0, 0.7211, 0.5], ["In", "2a", 0, 0.4868, 0], ["Al", "2b", 0, 0.2294, 0.5], ["Se", "4c", 0.2315, 0.8518, 0.9993], ["S", "4c", 0.2331, 0.1162, 0.4779]], "relaxed_in": "r²SCAN", "starting_structure": "a calculated one from the Open Quantum Materials Database"}, "values": {"net_doping_per_cm3": [1e+18, 1e+19, 1e+20, 1e+21], "seebeck_coefficient_microvolt_per_K": {"300 K": [591, 395, 216, 85], "600 K": [710, 512, 318, 147], "900 K": [768, 570, 374, 187]}, "seebeck_coefficient_with_scattering_by_density_of_states_microvolt_per_K": {"300 K": [450, 262, 125, 36], "600 K": [602, 405, 220, 77], "900 K": [677, 480, 286, 117]}, "seebeck_coefficient_by_axis_microvolt_per_K": {"best conducting": {"300 K": [588, 392, 211, 91], "600 K": [706, 508, 314, 153], "900 K": [766, 568, 371, 192]}, "second": {"300 K": [587, 392, 212, 84], "600 K": [710, 512, 319, 146], "900 K": [774, 575, 379, 186]}, "third": {"300 K": [598, 403, 226, 80], "600 K": [715, 517, 322, 142], "900 K": [765, 567, 370, 183]}}, "conductivity_over_relaxation_time_1e18_per_ohm_m_s": {"300 K": [0.028, 0.28, 2.7, 25], "600 K": [0.025, 0.25, 2.5, 23], "900 K": [0.022, 0.22, 2.2, 20]}, "conductivity_over_relaxation_time_by_axis_1e18_per_ohm_m_s": {"best conducting": {"300 K": [0.03, 0.3, 3.0, 26], "600 K": [0.027, 0.27, 2.6, 24], "900 K": [0.023, 0.23, 2.3, 21]}, "second": {"300 K": [0.029, 0.29, 2.8, 26], "600 K": [0.026, 0.26, 2.5, 24], "900 K": [0.023, 0.23, 2.3, 21]}, "third": {"300 K": [0.024, 0.24, 2.4, 25], "600 K": [0.024, 0.24, 2.4, 22], "900 K": [0.021, 0.21, 2.1, 19]}}, "undoped_seebeck_coefficient_microvolt_per_K": {"900 K": -656}, "undoped_seebeck_coefficient_with_scattering_by_density_of_states_microvolt_per_K": {"900 K": -933}, "undoped_seebeck_coefficient_by_axis_microvolt_per_K": {"best conducting": {"900 K": -671}, "second": {"900 K": -675}, "third": {"900 K": -617}}, "undoped_conductivity_over_relaxation_time_1e18_per_ohm_m_s": {"900 K": 0.00017}, "undoped_conductivity_over_relaxation_time_by_axis_1e18_per_ohm_m_s": {"best conducting": {"900 K": 0.00018}, "second": {"900 K": 0.00017}, "third": {"900 K": 0.00016}}, "undoped_carriers_of_each_sign_per_cm3": {"900 K": 1200000000000000.0}, "fermi_level_below_the_valence_band_top_eV": {"300 K": [-0.09, -0.03, 0.04, 0.16], "600 K": [-0.27, -0.15, -0.02, 0.14], "900 K": [-0.47, -0.29, -0.11, 0.09]}, "conductivity_mass_in_electron_masses": {"300 K": [1.0, 1.0, 1.0, 1.1], "600 K": [1.1, 1.1, 1.1, 1.2], "900 K": [1.3, 1.3, 1.3, 1.4]}, "seebeck_mass_in_electron_masses": {"300 K": [2.1, 2.2, 2.4, 3.0], "600 K": [2.7, 2.7, 2.7, 3.0], "900 K": [2.8, 2.8, 2.8, 2.9]}, "highest_power_factor_over_relaxation_time_1e10_W_per_m_K2_s": {"300 K": 18, "600 K": 50, "900 K": 71}, "doping_at_that_power_factor_per_cm3": {"300 K": 9e+20, "600 K": 1e+21, "900 K": 1e+21}, "seebeck_coefficient_at_that_power_factor_microvolt_per_K": {"300 K": 88, "600 K": 147, "900 K": 187}, "with_a_coefficient_of_at_least_100_microvolt_per_K": {"highest_power_factor_over_relaxation_time_1e10_W_per_m_K2_s": {"300 K": 18}, "doping_at_that_power_factor_per_cm3": {"300 K": 7e+20}, "seebeck_coefficient_at_that_power_factor_microvolt_per_K": {"300 K": 101}}, "gap_of_these_bands_eV": 1.71}, "ground_state": {"method": "r²SCAN", "program": "dft", "energy_above_hull_meV_per_atom": 45, "magnetic_order": "none"}, "notes_on_the_results": {"notes": ["The bands are r²SCAN's, corrected by a fit to HSE06's own levels at 56 k-points. Near the edges the fit misses a point that is left out of it by about 11 meV, on average.", "The bands have a gap of 1.71 eV, against a gap of 0.92 eV in r²SCAN with spin–orbit coupling.", "Within 0.3 eV of their top, the valence bands have maxima at Γ (one valley), at Γ (one valley, 0.03 eV lower) and at Γ (one valley, 0.12 eV lower). Near the valence band's top the fit misses one of HSE06's own levels by 28 meV, so a valley there may be only the fit's, and the holes' masses and coefficients may be well off.", "The undoped values hang on the gap, and the coefficient above all on the assumption that electrons and holes have the same relaxation time. At 900 K they hold only for a perfect crystal, since a real one's defects can outnumber so few carriers. At 900 K the coefficient can be tens of μV/K off, since the sums count no state over 18 kT from the Fermi level. At 300 and 600 K the gap is too wide for the sums to give them.", "The highest power factor is sought among the dopings of 10¹⁷ to 10²¹ per cm³ that give the coefficient the carriers' own sign, and leave the Fermi level within 0.5 eV of the gap. At 600 and 900 K it is still rising at one of those limits. At 300 K its coefficient is under 100 μV/K in size, so the carriers' own conduction of heat would leave a poor thermoelectric."]}, "run_times": {"this_property": ["r²SCAN+SOC single point with band energies, 9 runs (8 atoms, 128 k-points): from 32 s (bands at 5 k-points) to 3.7 min (bands at 96 k-points) on 16 vCPUs (Intel Xeon), summing to 13 min.", "Gaussian-process model of a hybrid's correction to the bands, 4 runs: 4 to 6 s each on 4 vCPUs, summing to 19 s.", "HSE06+SOC single point with band energies, 3 runs (8 atoms, 3×3×3 k-mesh, light settings): from 4.5 min to 7.9 min (both of those: bands at 14 k-points) on 16 vCPUs, summing to 18 min.", "BoltzTraP2, band interpolation and Boltzmann transport (8 atoms, 10 bands, 512 irreducible k-points): 32 s on 4 vCPUs (Intel Xeon).", "BoltzTraP2, band interpolation and search for valleys (8 atoms, 10 bands, 512 irreducible k-points): 32 s on 4 vCPUs (Intel Xeon).", "Together these used 8.4 vCPU-hours."]}}